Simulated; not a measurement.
{"property": "migration barrier of a dopant or an impurity", "host": "ZnSe", "host_structure": "zinc-blende", "guest": "Fe", "defect": "interstitial Fe", "charge": 1, "unpaired_electrons": 3, "choice_of_charge": "A rough first look in r²SCAN tried the charges +3, +2, +1 and 0. This one was taken as the lowest of those over part of the gap. It needn't be the stable one at a given Fermi level.", "definition": "The highest point of the lowest path that was found on which the guest can travel without end in at least one direction, counted from the defect's lowest form (a form is a relaxed local minimum), at a fixed charge and spin. As for diffusion in equilibrium, the path needn't pass through that form, though a guest that starts there has to get out of it first. The guest may take a host atom's site while that atom stays beside it (within 3.3 Å for the lowest form, unless the path has a lower one, and about 4.7 Å on the way, or 0.3 Å more in the larger cell). It leaves out the energy to form the defect, and any trapping at others.", "method": "Plane-wave PAW DFT in our DFT code, on the host's r²SCAN lattice, with the supercell fixed and all atoms free. Forms were relaxed from many starts and joined by climbing-image elastic bands, in r²SCAN at 420 eV, in 64 sites with 2×2×2 k-points. The search then went on from its low forms and hops in 128 sites with one mean-value k-point. In all it took 67 relaxations and 22 bands in r²SCAN. r²SCAN's barrier is from single points on the deciding structures, at 520 eV with 2×2×2 k-points. HSE06's adds to each of those the change from r²SCAN to HSE06 in the 64-site cell, where both relaxed the forms and the bands. HSE06 had no search of its own. The number of unpaired electrons was held, and a path on which it changes could be lower. A charged cell has a uniform background, and no correction, which would nearly cancel in a barrier. There is no zero-point, thermal, spin–orbit or added dispersion term.", "known_errors": "Against measured barriers of interstitials, r²SCAN missed 13 in covalent semiconductors, mostly silicon, by 0.11 eV on average (at worst 0.75 too low); 5 of H, Li and He in TiO₂, SnO₂ and In₂O₃ by 0.42 eV on average (at worst 1.15 too low); and 10 loosely measured ones, most in nitrides, by 0.43 eV on average (at worst 1.15 too low). HSE06 did about as well. None was of a halogen or in HfO₂, ZrO₂ or Al₂O₃, and a measured barrier can include trapping or be along a harder direction. The search can miss a lower form or path. A second one, with other random starts and twice the effort, moved 3 of 97 barriers by over 0.1 eV. VASP, on the same structures, came within 0.02 eV of 18 r²SCAN barriers of closed-shell defects in hosts with a gap, on average, and 0.11 at worst.", "doubts": ["Some of these results are doubtful; see the notes after them."], "migration_barrier_eV": {"r2SCAN": 0.41, "HSE06": null}, "r2SCAN_barrier_is_for_travel": "in all three dimensions", "why_null": {"HSE06": "The runs for its lowest form or its highest saddle gave no result."}, "directions": {"about": "These are r²SCAN's as relaxed, and those by extent count from form A. Directions and planes are in the conventional cell, and stand for their equivalents, which together may span more dimensions than one path does. All but the lowest had a lighter search, and so are upper bounds.", "r2SCAN_barriers_by_extent_of_travel_eV": {"in all three dimensions": 0.41}}, "path": {"about": "Structures and energies here are r²SCAN's as relaxed, before the final single points, and energies count from form A. A letter stands for all of a form's copies by symmetry, and a hop may be taken either way. Up to five of the lowest forms are listed, with those on the path. Other atoms than those named may lie well off their sites.", "forms": {"A": {"r2SCAN_energy_eV": 0.0, "is": "Fe between the sites. Nearest to the guest are 4 Zn at 2.60 to 2.64 Å and 6 Se at 2.75 to 2.89 Å."}, "B": {"r2SCAN_energy_eV": 0.07, "is": "Fe between the sites. Nearest to the guest are 2 Se at 2.36 Å, 1 Zn at 2.43 Å and 2 Se at 2.77 Å."}, "C": {"r2SCAN_energy_eV": 0.09, "is": "Fe between the sites. Nearest to the guest are 3 Se at 2.45 to 2.48 Å, 3 Zn at 2.65 to 2.70 Å and 1 Se at 2.77 Å."}, "D": {"r2SCAN_energy_eV": 0.47, "is": "Fe on a site of Zn, with a displaced Zn atom 2.5 Å from it. Nearest to the guest are 4 Se at 2.48 to 2.50 Å and 1 Zn at 2.48 Å."}, "E": {"r2SCAN_energy_eV": 0.51, "is": "Fe on a site of Zn, with a displaced Zn atom 2.4 Å from it. Nearest to the guest are 1 Zn at 2.43 Å and 4 Se at 2.47 to 2.49 Å."}}, "hops": [{"hop": 1, "between": ["A", "B"], "largest_moves": "Fe by 2.8 Å", "r2SCAN_energies_along_it_eV": [0.0, 0.1, 0.41, 0.12, 0.09, 0.1, 0.08, 0.06], "is_the_highest": true, "its_moments_or_occupations_change_on_the_way": true}], "a_sequence_of_hops_that_repeats": [1, 1], "at_the_highest_saddle": "Nearest to the guest are 3 Se at 2.37 to 2.53 Å and 3 Zn at 2.42 to 2.64 Å."}, "r2SCAN_as_relaxed_by_sites_in_the_supercell_eV": {"64": 0.42, "128": 0.41, "64, for the larger cell's form and saddle": 0.42}, "structures": {"about": "The cells are the host's r²SCAN ones. The atoms are those within 4.5 Å of the guest, in Å from it, as r²SCAN relaxed them. The saddle needn't lie beside the lowest form.", "space_group": "F-43m (216)", "conventional_cell_ang": [[5.666, 0.0, 0.0], [0.0, 5.666, 0.0], [0.0, 0.0, 5.666]], "supercell_ang": [[0.0, 11.332, 11.332], [11.332, 0.0, 11.332], [11.332, 11.332, 0.0]], "lowest_form": ["Fe 0.00 0.00 0.00", "Zn 1.54 1.42 1.53", "Zn -1.42 -1.54 1.53", "Zn 1.53 -1.54 -1.43", "Zn -1.53 1.52 -1.54", "Se -2.75 -0.02 0.01", "Se 0.02 2.75 0.01", "Se 0.02 -0.02 -2.76", "Se 0.04 -0.04 2.88", "Se 2.89 -0.04 0.03", "Se 0.04 -2.89 0.03"], "highest_saddle": ["Fe 0.00 0.00 0.00", "Se 2.25 0.65 -0.41", "Zn 0.76 -1.01 -2.07", "Se -0.76 -2.36 -0.41", "Se -0.68 0.57 2.37", "Zn 0.83 2.21 1.06", "Zn -2.28 -0.91 0.98", "Se -0.70 0.56 -3.25", "Zn -2.12 1.98 -1.82", "Se -0.69 3.42 -0.42", "Se -3.59 0.57 -0.44", "Zn 3.60 -0.85 1.01", "Se 2.14 -2.26 2.39", "Zn 0.73 -3.72 1.02", "Zn 0.74 -0.87 3.83"]}, "notes_on_the_results": {"doubts": ["The search reached its limit of time before it had tried every likely hop, so a lower path is likelier than usual."]}, "warnings_in_any_run_including_those_set_aside": {"cutoff_below_recommended": "The cutoff of 420 eV is below the recommended 500 eV.", "changed_orbitals": "An atom's p, d or f electrons moved to other orbitals or atoms between two SCF runs.", "unstable_start": "The SCF energy dropped by 0.404 eV from the starting state, which is more than expected.", "neb_electronic_states": "The barrier may be based on energies from two different electronic states.", "neb_end_point": "The last end point is at least 0.062 eV higher than another geometry on the same side of the energy maximum, so the barrier from this end point is underestimated."}, "run_times": ["a first look at one charge, with several r²SCAN relaxations side by side, in our DFT code (65 atoms): 3,089 s on 16 vCPUs (AMD EPYC).", "a stretch of the search, which is many r²SCAN relaxations and elastic bands, in our DFT code, 6 runs (65 to 129 atoms): 6,213 to 10,177 s each on 32 vCPUs (AMD EPYC).", "r²SCAN single point, in our DFT code, 4 runs (65 atoms): 136 to 197 s each on 16 vCPUs (AMD EPYC).", "r²SCAN single point, at the higher cutoff and on the finer mesh, in our DFT code, 4 runs (129 atoms): 598 to 746 s each on 16 vCPUs (AMD EPYC).", "relaxations in r²SCAN and then in HSE06, in our DFT code, 3 runs (65 atoms): 1,300 to 1,940 s each on 16 vCPUs (AMD EPYC).", "elastic bands in r²SCAN and then in HSE06, with their ends' relaxations, in our DFT code, 2 runs (65 atoms): 2,163 to 2,665 s each on 32 vCPUs (AMD EPYC)."]}